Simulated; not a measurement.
{"defect": "La in place of Al", "place": "8.9 Å from the electrode's outer plane at interface 2, in the amorphous Al₂O₃", "stack": "amorphous Al₂O₃ between Ru(0001) electrodes", "series": ["La in place of the oxide's cation, in a stack of amorphous Al₂O₃ between Ru(0001) electrodes, by its depth", "Impurities in place of the oxide's cation in the middle of the oxide, in a stack of amorphous Al₂O₃ between Ru(0001) electrodes, by the element", "La in place of the oxide's cation in the middle of the oxide, for amorphous Al₂O₃ between electrodes, by the electrode"], "model": "The clean cell has 215 atoms and an area of 95 Å², with sides of 9.8 and 9.8 Å. It repeats the electrode and the oxide with no vacuum, so it's a shorted capacitor with two interfaces, whose outer planes of metal are 18.9 Å apart. The electrode is 5 atomic planes of hcp Ru(0001). It has r²SCAN's lattice. The oxide has its exact formula, with no further oxygen for the electrode. So thin a glass lies partly in layers along the electrodes. The learned potential PET-MAD melted the oxide and cooled it over 19 ps to its bulk's density, with springs that kept the electrode whole and the layers from mixing. r²SCAN took the lowest of 3 such stacks, tried 14 local disturbances on it (none of the last round lowered it by over 0.06 eV), and relaxed its atoms and period. It is one model, and a real interface has many structures. A barrier comes from a straight line through the oxide's inner potentials, extended towards the metal, though in a glass they can bend. ", "method": "Plane-wave PAW DFT, with waves that fade out about a cutoff of 510 eV and end at 561, a shifted 2×2×1 k-mesh and 0.2 eV of Gaussian smearing, extrapolated to none. The meta-GGA r²SCAN and the screened hybrid HSE06 each relaxed all the atoms, and the meta-GGA LAK is a single point on r²SCAN's structures. Each functional's last run had a search for lower electronic states, and a free spin unless a note says otherwise. A hybrid gives the oxide the widest gap of these, and is the least suited to the metal. The learned potential PET-MAD relaxed 14 starts at this site. r²SCAN relaxed 4 of the resulting forms, and then the lowest with its ions moved as for a higher and a lower charge. HSE06 began from r²SCAN's lowest, from any near rival of another charge, and with those moves if a level lay near the Fermi level. Before r²SCAN's lowest form was chosen, another learned potential relaxed 64 distortions of the best so far, and r²SCAN relaxed 1 of the new forms that it gave. The lattice is the clean stack's. Every formation energy includes r²SCAN's step to a 4×4×1 mesh, which is −0.04 eV. The oxide's band edges are its bulk's in the same functional, lined up by the potential at its inner atoms. A glass's lie in the tails of its bands. The cell is neutral, so any charge on the defect comes from the electrodes, whose Fermi level sets it. Every value is for this cell's 10.5 × 10¹³ defects per cm², with no correction to a lone defect. Inside the oxide that density favours smaller charges, lowers a positive defect's levels and raises a negative one's. No value has vibrations or temperature.", "known_errors": "Against 10 measured barriers for electrons, in stacks with stoichiometric interfaces, HSE06 was 1.34 eV off on average (42% of their size), mostly too low. That failed our check, as it did no better between like cases than predicting no change. Against 8 measured barriers for electrons, in stacks with oxidised interfaces, HSE06 was 0.80 eV off on average (25% of their size), mostly too low. That failed our check, as it did no better between like cases than predicting no change. A defect's shift of the barrier had the measured sign in 9 of 9 cases in HSE06, as a median over sites, though 7 of those medians were under 0.1 eV. No formation energy or size of a shift was checked. Where this model's barriers differ from a real gate's, a defect inside the oxide can take another charge there, and its energy differs by about its charge times that. In r²SCAN, doubling the cell's area (at one k-point) lowered the formation energies of charged defects inside the oxide by 0.07 to 0.21 eV in HfO₂ (four cases, averaging 3.5% of their mean size) and by 0.4 to 0.5 eV in SiO₂ (three, 23%). It moved two in amorphous Al₂O₃ by −0.1 and +0.7 eV, the second of which had rebuilt the small cell's glass, and two at an interface by up to 0.06 eV. A harder search, from other random starts, agreed within 0.02 eV in 22 of 23 sampled cases, and lowered one O vacancy in a glass by 1.4 eV (23%). Both used only PET-MAD. Further starts from another learned potential lowered 5 of 50 cases by over 0.1 eV, by a median of 0.4 eV (19%) and up to 4.8, and the method says whether this case had those. No search annealed, so a lower form can still be missed, above all in a glass.", "notes": ["In HSE06 and r²SCAN the bonding also changed over 5 Å from the defect (6 bonds), which is particular to this model, and the bands' shifts include that dipole. Atoms there moved by up to 1.1 Å, so in another cell the energy could differ by half an eV or more.", "With a free spin HSE06 makes a false magnet of this electrode (0.30 μB on its average atom), so its values here have no spin."], "conventions": "A formation energy exchanges atoms with double hcp La and fcc Al. A solid element has its r²SCAN structure and no spin, and a hybrid's energy for a metal is a doubtful zero. Edges and peaks count from the Fermi level, and the near atoms' places from the defect, with z rising through the oxide from interface 1 to 2. The barrier runs from the Fermi level to the oxide's conduction edge, and HSE06's is for its own relaxed stack. The bands' shift fades towards a far electrode because the two are shorted. A peak is one in the density of Kohn–Sham states on the oxide's atoms near the defect, between −5 and +2.8 eV, and isn't a charge transition level. An orbital of both spins that lay wholly on those atoms would count as two states. The defect's charge state counts from the clean site, and is inferred from the count of electrons, the spin and the electrode's gain of Bader electrons, where those agree. Other charge states are given if they were found within 0.7 eV in r²SCAN, or 0.35 in HSE06. The electrode's gain is a tenth to four fifths of the charge, since the oxide's polarisation offsets part of it, and its outer layer can take part.", "the_site_in_the_clean_stack_in_r²SCAN": [{"atom": "Al109", "bonds_angstrom": ["O 1.74", "O 1.74", "O 1.75", "O 1.77"], "bader_charge": 2.59}], "inferred_charge_state": {"HSE06": "0", "LAK": "0", "r²SCAN": "0"}, "agreement_of_the_functionals": {"formation_energy": "the same sign in all, with a spread of 1.03 eV, or 134% of its mean size"}, "relaxed_structure": {"HSE06": {"bonds_angstrom": {"La216": {"O111": 2.29, "O206": 2.39, "O127": 2.41, "O120": 2.43, "O146": 2.43, "O108": 2.56, "O114": 2.8}}, "new_bonds_between_host_atoms_angstrom": {"Ru63–O201": 2.32, "Ru64–O201": 2.34, "Al81–O202": 2.18, "Al83–O200": 2.1, "O89–Al156": 1.81, "Al101–O204": 1.98, "O114–Al189": 1.95, "O125–Al155": 1.9, "Al140–O178": 2.0, "Al155–O175": 1.91, "Al156–O190": 1.81}, "broken_bonds_angstrom": {"O89–Al155": 3.07, "O100–Al101": 2.68, "O108–Al156": 3.46, "O127–Al194": 3.32, "O146–Al186": 2.77, "O190–Al203": 2.56}, "largest_move_of_a_host_atom_angstrom": {"within 5 Å": 0.98, "beyond": 1.12}, "near_atoms_angstrom": {"La216": [0.0, 0.0, 0.0], "O111": [1.12, -1.86, 0.72], "O206": [1.32, 1.57, 1.23], "O127": [-1.4, 0.71, 1.82], "O120": [-1.27, -0.83, -1.9], "O146": [-1.1, 1.99, -0.85], "O108": [-2.16, -1.34, 0.31], "O114": [1.19, 1.46, -2.08], "Al131": [-2.23, -0.86, 1.99], "Al94": [-0.39, 2.17, -2.42], "O96": [-0.45, -1.48, 2.94], "Al186": [0.69, 3.14, 0.93], "Al174": [-2.95, -1.04, -1.29], "Al83": [0.27, -2.82, 1.99], "Al144": [1.45, -3.16, -0.37], "Al82": [-0.75, -0.49, -3.46], "Al194": [-2.8, 2.2, -0.8]}}, "r²SCAN": {"bonds_angstrom": {"La216": {"O111": 2.27, "O206": 2.36, "O120": 2.42, "O114": 2.44, "O127": 2.46, "O146": 2.53, "O108": 2.61}}, "new_bonds_between_host_atoms_angstrom": {"Ru64–O201": 2.52, "Al81–O202": 2.05, "Al83–O200": 2.07, "O89–Al156": 1.81, "Al101–O204": 2.03, "O125–Al155": 1.9, "Al140–O178": 1.97}, "broken_bonds_angstrom": {"O89–Al155": 3.02, "O100–Al101": 2.63, "O108–Al156": 3.28, "O127–Al194": 3.05, "O190–Al203": 2.38}, "largest_move_of_a_host_atom_angstrom": {"within 5 Å": 0.93, "beyond": 1.1}}}, "other_minima_without_the_electronic_search": {"r²SCAN": [{"eV_higher": 0.36, "bonded_to": "eight O"}]}, "electrons": {"HSE06": {"those_edges_as_the_layer_of_defects_shifts_them_eV": {"valence": -3.01, "conduction": 2.43}, "peaks_that_it_adds_in_that_gap": "none found", "bader_electrons_gained_by_the_electrode": 0.08, "bader_charges": {"La216": 2.26, "O206": -1.65, "O127": -1.64, "O120": -1.65, "O146": -1.67, "O108": -1.65}, "their_changes_from_the_clean_stack": {"O111": 0.09, "O206": 0.08, "O127": 0.06, "O120": 0.03, "O146": 0.05, "O108": 0.06}, "shift_of_the_oxide's_bands_eV_by_distance_from_that_interface": {"4 Å": -0.03, "6 Å": 0.1, "10 Å": 0.35, "13 Å": 0.09, "15 Å": 0.05}}, "LAK": {"those_edges_as_the_layer_of_defects_shifts_them_eV": {"valence": -2.42, "conduction": 2.06}, "peaks_that_it_adds_in_that_gap": "none found", "bader_electrons_gained_by_the_electrode": 0.08, "bader_charges": {"La216": 2.22, "O206": -1.65, "O120": -1.66, "O114": -1.65, "O127": -1.65, "O146": -1.7}, "their_changes_from_the_clean_stack": {"O111": 0.1, "O206": 0.09, "O120": 0.04, "O114": 0.08, "O127": 0.06, "O146": 0.03}, "spin_on_the_near_atoms_muB": 0.0, "shift_of_the_oxide's_bands_eV_by_distance_from_that_interface": {"4 Å": 0.02, "6 Å": 0.11, "10 Å": 0.23, "13 Å": 0.11, "15 Å": 0.05}}, "r²SCAN": {"those_edges_as_the_layer_of_defects_shifts_them_eV": {"valence": -2.31, "conduction": 2.06}, "peaks_that_it_adds_in_that_gap": "none found", "bader_electrons_gained_by_the_electrode": 0.09, "bader_charges": {"La216": 2.2, "O111": -1.62, "O206": -1.64, "O120": -1.65, "O114": -1.64, "O127": -1.64, "O146": -1.69}, "their_changes_from_the_clean_stack": {"O111": 0.1, "O206": 0.09, "O120": 0.04, "O114": 0.08, "O127": 0.06, "O146": 0.03}, "spin_on_the_near_atoms_muB": 0.0, "shift_of_the_oxide's_bands_eV_by_distance_from_that_interface": {"4 Å": 0.01, "6 Å": 0.1, "10 Å": 0.24, "13 Å": 0.11, "15 Å": 0.04}}}, "run_times": ["search of the defect's forms with the learned potential PET-MAD (215 atoms): 342 s on 16 vCPUs (AMD EPYC).", "relaxation with r²SCAN, 8 runs (215 atoms): 51 to 1,989 s each on 16 vCPUs (AMD EPYC, AMD EPYC 9755, AMD EPYC 9R45, Intel Xeon 6975P-C).", "single point with r²SCAN, 2 runs (215 atoms): 232 to 568 s each on 16 vCPUs (AMD EPYC).", "relaxations with a learned potential, and not DFT (215 atoms): 9 s on one shared H100.", "single point with r²SCAN, 2 runs (215 atoms): 13 to 31 s each on one H100.", "relaxation with r²SCAN (215 atoms): 15 s on one H100.", "single point with HSE06, 2 runs (215 atoms): 47 to 897 s each on one H200.", "single point with HSE06, 2 runs (215 atoms): 46 to 47 s each on one H100.", "relaxation with HSE06, 3 runs (215 atoms): 26 to 31 s each on one H100.", "single point with LAK (215 atoms): 1,353 s on 16 vCPUs (AMD EPYC).", "single point with LAK (215 atoms): 53 s on one H100."]}